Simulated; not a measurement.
{"formula": "YZrCu2Ga2", "space_group": "P-6m2", "property": "plasma frequency and Fermi velocity", "method": {"name": "r²SCAN", "program": "The DFT code and BoltzTraP2 26.3.1", "known_error": "In our tests on 28 metals, its plasma frequencies missed the measured ones by 13% in the median and were mostly too high, most of all in the magnets Fe and FeSn, at 1.7 and 2.6 times the measured."}, "notes": ["BoltzTraP2 interpolated the bands from 960 irreducible k-points. The sums over the Fermi surface are at 300 K, without spin–orbit coupling. The plasma frequency is Drude's, unscreened. All electrons are taken to have one mean free path λ, which isn't calculated. Correlations that make electrons heavier are left out.", "These are the figures of the magnetic order that is given, and can change much with that order."], "caution": "The crystal's structure or ground state is in some doubt; see the notes after the results.", "structure": {"cell": {"a": 4.246, "c": 6.876}, "sites": [["Y", "1a", 0, 0, 0], ["Zr", "1b", 0, 0, 0.5], ["Cu", "2h", "1/3", "2/3", 0.2972], ["Ga", "2i", "2/3", "1/3", 0.2746]], "relaxed_in": "r²SCAN", "starting_structure": "a calculated one from the Open Quantum Materials Database"}, "values": {"plasma_frequency_eV": 3.31, "rms_fermi_velocity_1e5_m_per_s": 4.61, "resistivity_times_mean_free_path_1e-16_ohm_m2": 23.3, "lowest_plasma_frequency_eV": 2.7, "highest_plasma_frequency_eV": 3.57, "resistivity_times_mean_free_path_along_best_axis_1e-16_ohm_m2": 23.1, "resistivity_times_mean_free_path_along_worst_axis_1e-16_ohm_m2": 23.7, "spin_polarisation_of_current_percent": -8}, "ground_state": {"method": "r²SCAN", "program": "dft", "energy_above_hull_meV_per_atom": 0, "magnetic_order": "ferromagnetic"}, "notes_on_the_results": {"notes": ["The plasma frequency is 3.57 eV in the ab plane and 2.70 along c, with a root mean square of 3.31.", "The resistivity times λ is 23.1 × 10⁻¹⁶ Ω m² in the ab plane and 23.7 along c, with a harmonic mean of 23.3.", "The mean plasma frequency is 2.24 eV for the majority spin and 2.43 eV for the minority spin, which add in squares. In these sums the two spins have 0.17 and 0.18 states per eV and atom, with root-mean-square velocities of 4.43 and 4.79 × 10⁵ m/s. With one relaxation time, the current's spin polarisation is 8%, in favour of the minority spin.", "The remaining notes are on the crystal's structure and ground state.", "DFT often gives a metal weak moments that the real one lacks, so this one's may not be real."]}, "run_times": {"this_property": ["r²SCAN single point with band energies (6 atoms, 1,008 k-points, bands at 64 k-points, spin-polarised): 33 s on 4 vCPUs (AMD EPYC).", "r²SCAN single point with band energies, 6 runs (6 atoms, 1,008 k-points, spin-polarised): from 16 s (bands at 180 k-points) to 36 s (bands at 320 k-points) on 16 vCPUs (AMD EPYC), summing to 2.6 min.", "BoltzTraP2, band interpolation and Boltzmann transport, 4 runs (6 atoms, 8 bands): from 7 s (64 irreducible k-points) to 17 s (960 irreducible k-points) on 4 vCPUs (Intel Xeon), summing to 46 s.", "Together these used 46 vCPU-minutes."]}}